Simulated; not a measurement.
{"formula": "NOF", "space_group": "P2_12_12_1", "property": "band gap", "method": {"name": "HSE06, without phonons or spin–orbit coupling, but for the values that name the coupling", "program": "dft", "known_error": "In our tests on crystals of molecules or rare-gas atoms, HSE06's gap was 2 to 4.6 eV narrower than our G₀W₀'s and 3.8 narrower than one measured band gap, though 0.3 above one edge of absorption."}, "notes": ["HSE06's band edges were sought on its k-mesh, at points where the ground state's bands lie at or near their edges, and where its own levels pointed to a narrower gap. So a place that symmetry doesn't fix is usually taken from those bands, and is only rough.", "Coordinates of k are in the reciprocal axes of the conventional cell."], "values": {"band_gap_eV": 4.91, "gap_type": "indirect", "valence_top_at": "zone-boundary point k = (0, 0.5, 0.5)", "conduction_bottom_at": "Γ", "least_direct_gap_eV": 5.15, "least_direct_gap_at": "near k = (0, 0.33, 0)", "band_gap_with_spin_orbit_eV": 4.91}, "structure": {"cell": {"a": 3.836, "b": 4.151, "c": 10.08}, "sites": [["N", "4a", 0.1823, -0.0133, 0.0904], ["O", "4a", 0.0866, 0.0499, 0.6543], ["F", "4a", 0.0078, 0.3507, 0.1233]], "relaxed_in": "r²SCAN+rVV10", "starting_structure": "a calculated one from the Materials Project"}, "ground_state": {"method": "r²SCAN+rVV10", "program": "dft", "energy_above_hull_meV_per_atom": 0, "band_gap_eV": 3.45, "magnetic_order": "none"}, "notes_on_the_results": {"notes": ["Spin–orbit coupling doesn't change the gap in r²SCAN on this structure, and so is taken not to change HSE06's."]}, "run_times": {"this_property": ["HSE06 single point with band energies (12 atoms, 36 k-points, bands at 4 k-points): 12 s on 16 vCPUs (AMD EPYC).", "r²SCAN single point, 2 runs (12 atoms): 6 s (60 k-points) and 13 s (240 k-points) on 4 vCPUs (Intel Xeon 6975P-C).", "r²SCAN single point with band energies, 3 runs (12 atoms, 60 k-points): from 5 s (bands at 23 k-points) to 11 s (bands at 102 k-points) on 4 vCPUs (Intel Xeon 6975P-C), summing to 24 s.", "r²SCAN+SOC single point with band energies (12 atoms, 60 k-points, with a search for the band edges over many further k-points): 17 s on 16 vCPUs (AMD EPYC).", "Together these used 11 vCPU-minutes.", "Of these, the runs added for a study of the band edges with spin–orbit coupling (methods run: r²SCAN, r²SCAN+SOC) used 7.4 vCPU-minutes.", "A calculation may also rest on runs that weren't added for it."]}}